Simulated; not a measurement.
{"formula": "Na3RhF7", "space_group": "Cm", "property": "a calculation that gave no result", "of": {"calculation": "magnetocrystalline anisotropy", "settings": {"functional": "r2SCAN", "self-consistent": false}}, "method": {"name": "magnetocrystalline anisotropy, for the crystal as relaxed in r²SCAN", "program": "dft"}, "notes": ["The remaining notes are on the crystal's structure and ground state.", "r²SCAN can choose the wrong magnetic order, or give one to a crystal that really has none."], "caution": "The crystal's structure or ground state is in some doubt; see the notes after the results.", "structure": {"cell": {"a": 7.701, "b": 7.508, "c": 5.856, "beta": 119.06}, "sites": [["Na", "2a", 0, 0, 0], ["Na", "4b", 0.0062, 0.2703, 0.5447], ["Rh", "2a", 0.5017, 0, 0.042], ["F", "2a", 0.3464, 0, 0.2273], ["F", "2a", 0.6624, 0, 0.8647], ["F", "2a", 0.992, 0, 0.6313], ["F", "4b", 0.149, 0.3112, 0.273], ["F", "4b", 0.3524, 0.1838, 0.804]], "relaxed_in": "r²SCAN", "starting_structure": "a calculated one from the Alexandria database"}, "ground_state": {"method": "r²SCAN", "program": "dft", "energy_above_hull_meV_per_atom": 56, "magnetic_order": "ferromagnetic", "kind_of_order_is_decided_in_this_method": false}, "notes_on_the_results": {"notes": ["The anisotropy is not settled, since second variation couldn't be solved, and self-consistent runs alone aren't made for an order of so low a symmetry. The finest k-mesh has 100 points, with a smearing of 0.05 eV.", "The remaining notes are on the crystal's structure and ground state.", "The magnetic order is undecided, since the lowest states are too close to rank with confidence.", "The gap depends on the order: in r²SCAN and on the same k-points, another state, with opposed spins and no net moment, has a gap that is 0.06 eV wider.", "Without a U, the gap in r²SCAN of a compound with moments on an open d shell can be several times too narrow.", "The ground state leaves out spin–orbit coupling, which is strong on Rh, and can change or remove the moments, and with them the order and any gap."]}, "run_times": {"this_calculation": ["r²SCAN single point with force-theorem magnetic anisotropy, stopped by an error (11 atoms, 100 k-points, spin-polarised): 29 s on 16 vCPUs (Intel Xeon).", "r²SCAN single point (11 atoms, 100 k-points, spin-polarised): 23 s on 4 vCPUs (AMD EPYC).", "pymatgen, Ewald sums of magnetic dipoles: 1 s on 4 vCPUs (AMD EPYC).", "Together these used 9.3 vCPU-minutes."]}}